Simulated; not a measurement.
{"formula": "ZrPt9Zn2", "space_group": "P4/mmm", "property": "Bader charges", "method": {"name": "r²SCAN, with Bader's analysis of the density", "program": "our DFT code", "known_error": "In our tests on over 100 crystals, our DFT code's and VASP's mean charges of an element differed by 0.01 e in the median, and by about 0.3 e at most, in perchlorates, where our DFT code's match a calculation with all the electrons."}, "notes": ["Sites are numbered by element in the order of the structure's list, and are given only where an element's atoms differ by 0.05 e or more.", "A Bader charge is not an oxidation state: in a salt it's usually smaller, and in an alloy it also counts how the atoms share the space.", "Our own script averages the atoms' charges, and gives any maximum of the density on a bond between two like atoms of a non-metal or metalloid to those atoms.", "Electrons between the atoms, as in an electride, count as an atom's unless the density has a maximum there.", "The values leave out spin–orbit coupling."], "structure": {"cell": {"a": 3.951, "c": 11.729}, "sites": [["Zr", "1a", 0, 0, 0], ["Pt", "1c", 0.5, 0.5, 0], ["Pt", "2e", 0, 0.5, 0.5], ["Pt", "2h", 0.5, 0.5, 0.3362], ["Pt", "4i", 0, 0.5, 0.1723], ["Zn", "2g", 0, 0, 0.3411]], "relaxed_in": "r²SCAN", "starting_structure": "a calculated one from the Alexandria database"}, "values": {"mean_charges_e": {"Zr": 1.95, "Pt": -0.39, "Zn": 0.78}, "charges_of_unlike_sites_e": {"Pt1": -0.62, "Pt2": -0.28, "Pt3": -0.27, "Pt4": -0.45}, "mean_basin_volumes_Å3": {"Zr": 11.2, "Pt": 16.9, "Zn": 9.9}}, "ground_state": {"method": "r²SCAN", "program": "our DFT code", "energy_above_hull_meV_per_atom": 6, "magnetic_order": "none"}, "run_times": {"this_property": ["Our DFT code, r²SCAN single point with Bader charges (12 atoms, 486 k-points): 37 s on 4 vCPUs (AMD EPYC)."]}}